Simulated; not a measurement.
{"formula": "Pd6In2Bi", "space_group": "P-62m", "property": "relaxed structure and formation energy", "method": {"name": "r²SCAN", "program": "dft", "known_error": "On alloys and other crystals with few anions or none in our tests, it missed measured formation enthalpies by 0.05 eV per atom and volumes by 1.5% on average. Its competing phases and elements may have used any of our builds. Put on one zero, their energies agreed within 0.13 meV per atom in nine of ten, but about one magnetic run in fifty ended in another state."}, "notes": ["A learned potential took the relaxation's first steps, and DFT finished it. No distortion of lower symmetry was looked for, except any that an order of spins or orbitals brings, so the crystal may be unstable against one.", "The values with spin–orbit coupling rest on a further run, with no atom moved. All the others leave it out. In our tests on four compounds of Pb, formation energies lay 0.12 eV per atom below measured enthalpies on average without the coupling, and 0.03 below with it.", "The hull is built from a list of measured and predicted phases of these elements, in the same method. Most of those were relaxed by a learned potential and then loosely by DFT, which in a few left the potential's cell as it was.", "In our tests the cohesive energies of 22 transition metals missed by 0.4 eV per atom on average, and a compound carries its elements' errors in proportion.", "Without spin–orbit coupling, which lowers free atoms of Tl, Pb, Bi and Po, the cohesive energy is too high.", "The states at the Fermi level are averaged over about 0.1 eV.", "A label such as Pd1 counts that element's sites, in the structure's order.", "The formation energy is relative to fcc Pd (ferromagnetic in r²SCAN, unlike the real metal; the moments lower that metal by about 10 meV per Pd atom), tetragonal In and rhombohedral Bi.", "Our list of phases has no other structure of this formula, so none was compared."], "values": {"formation_energy_eV_per_atom": -0.393, "energy_above_hull_meV_per_atom": 85, "cohesive_energy_eV_per_atom": 3.91, "band_gap_eV": 0.0, "states_at_fermi_level_per_eV_per_atom": 0.36, "unenhanced_sommerfeld_coefficient_mJ_per_K2_per_mol_of_atoms": 0.85, "density_g_per_cm3": 11.36, "volume_Å3_per_atom": 17.5, "magnetic_order": "none", "formation_energy_with_spin_orbit_eV_per_atom": -0.372, "band_gap_with_spin_orbit_eV": 0.0, "states_at_fermi_level_with_spin_orbit_per_eV_per_atom": 0.36, "dimensions_of_bonding": 3, "is_polar": false, "nearest_neighbours_Å": {"Pd–In": 2.66, "Pd–Bi": 2.76}, "neighbours": {"Pd1": "2 In at 2.66 Å, 2 Bi at 2.76 Å and 8 Pd (2 at 2.92, 4 at 3.05 and 2 at 3.20 Å) [anticuboctahedron]", "Pd2": "1 Bi at 2.85 Å, 4 In at 2.85 Å and 8 Pd (2 at 2.92, 4 at 3.05 and 2 at 3.20 Å)", "In": "9 Pd (3 at 2.66 and 6 at 2.85 Å) and 2 In at 3.20 Å", "Bi": "9 Pd (6 at 2.76 and 3 at 2.85 Å) and 2 Bi at 3.20 Å"}, "lowest_mixture_of_other_formulas": [{"formula": "Pd3In", "space_group": "I4/mmm", "share_of_atoms": 0.444, "formation_energy_eV_per_atom": -0.503, "structure_is_from": "the Materials Project"}, {"formula": "Pd2In", "space_group": "Pnma", "share_of_atoms": 0.333, "formation_energy_eV_per_atom": -0.566, "structure_is_from": "the Materials Project"}, {"formula": "PdBi", "space_group": "P6_3/mmc", "share_of_atoms": 0.222, "formation_energy_eV_per_atom": -0.298, "structure_is_from": "the Materials Project"}], "energy_above_that_mixture_meV_per_atom": 85}, "structure": {"cell": {"a": 7.543, "c": 3.196}, "sites": [["Pd", "3f", 0.2985, 0, 0], ["Pd", "3g", 0.6223, 0, 0.5], ["In", "2c", "1/3", "2/3", 0], ["Bi", "1b", 0, 0, 0.5]], "relaxed_in": "r²SCAN", "before_relaxation": {"source": "a calculated one from the Alexandria database", "space_group": "P-62m", "cell": {"a": 7.62, "c": 3.217}, "sites": [["Pd", "3f", 0.2988, 0, 0], ["Pd", "3g", 0.6234, 0, 0.5], ["In", "2c", "1/3", "2/3", 0], ["Bi", "1b", 0, 0, 0.5]]}}, "notes_on_the_results": {"notes": ["No lower state came from starting with parallel spins."]}, "run_times": {"relaxation_and_ground_state": ["The learned potential PET-MAD, first guess at the structure, which DFT may not use (9 atoms): 15 s on 4 vCPUs (AMD EPYC).", "r²SCAN single point, 5 runs (9 atoms): from 15 s (275 k-points, light settings) to 41 s (784 k-points) on 4 vCPUs (Intel Xeon), summing to 2.1 min.", "r²SCAN relaxation (9 atoms, 300 k-points, 5 steps): 54 s on 4 vCPUs (Intel Xeon).", "r²SCAN single point with band energies (9 atoms, 324 k-points, bands at 152 k-points): 19 s on 16 vCPUs (Intel Xeon).", "r²SCAN single point with density of states (9 atoms, 144 k-points, 1,152-point k-mesh for the density of states): 34 s on 4 vCPUs (Intel Xeon).", "r²SCAN+SOC single point with density of states (9 atoms, 144 k-points, 1,152-point k-mesh for the density of states): 26 s on 16 vCPUs (Intel Xeon).", "Together these used 27 vCPU-minutes."]}}